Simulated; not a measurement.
{"series": "the step X–H → bare X + H on a nearby anion (X is the site's own atom), at the dangling bonds in a stack of SiO₂ on the polar faces of 4H-SiC", "what_changes": "the site", "about": "These values are gathered from the members' own records, and the series may have further members that aren't given here. A pair of members is compared in the methods that have both. The methods disagree on it if two put it in opposite orders, each by more than any stated margin, and it's otherwise too close to tell if one is within that margin. Signs are counted likewise. A percentage is null where the mean size is within the margin. Agreement between methods doesn't show that they're right.", "quantities": [{"quantity": "the barrier from the start, in eV", "methods_and_checks": ["Plane-wave PAW DFT, with waves that fade out about a cutoff of 510 eV and end at 561, the one k-point (¼, ¼, ¼) and 0.01 eV of Gaussian smearing. A learned potential proposed each route, and r²SCAN and HSE06 each relaxed its ends and its elastic band, unless a member's note says otherwise. The other hybrids are single points on HSE06's path, and the other functionals on r²SCAN's. Each member has its own lowest route, so the partner atoms can differ, as well as what the series changes. A route has a start and an end. Each is this route's own local minimum, with the reactants or the products side by side, and their lowest form can lie well under it. Against 10 measured activation energies of H₂'s reaction with dangling bonds and of the H's loss, with zero-point terms, HSE06 was 0.35 eV off on average (16% of their size). That missed our marks, but beat predicting no change between like cases. The others' mean misses were: HISS 0.36 eV (17%), r²SCAN 0.39 eV (18%). At the Si and Ge of a channel, its barriers counted from H₂ in the gas were on average 0.33 eV too low (21%), and its energies to free an H atom 0.48 eV too high (18%). Some of the measured barriers count from H₂ dissolved in the oxide, which could move that first error by 0.1 eV (6%) either way. Those are all in Si, SiGe, SiC or SiO₂, and no other material's, passivant's or step's energy was checked."], "members": [{"member": "a dangling bond on C, backed by three Si, at H185, 0.8 Å into the 4H-SiC from interface 2, the C face, (000-1), of 4H-SiC under SiO₂", "HSE06": 2.76, "HISS": 2.86, "r²SCAN": 2.73, "RPBE": 2.71}, {"member": "a dangling bond on C, backed by three Si, at H186, 0.8 Å into the 4H-SiC from interface 2, the C face, (000-1), of 4H-SiC under SiO₂", "note": "In r²SCAN another route's end, with the products placed otherwise, lies 0.27 eV under this one's, so the barrier from there is that much higher.", "HSE06": 2.62, "HISS": 2.76, "r²SCAN": 2.63, "RPBE": 2.51}, {"member": "a dangling bond on C, backed by three Si, at H187, 0.8 Å into the 4H-SiC from interface 2, the C face, (000-1), of 4H-SiC under SiO₂", "HSE06": 2.71, "HISS": 2.92, "r²SCAN": 2.66, "RPBE": 2.55}, {"member": "a dangling bond on O, backed by one Si, at H191, 3.3 Å into the amorphous SiO₂ from interface 1, the Si face, (0001), of 4H-SiC under SiO₂", "note": "In r²SCAN another route's end, with the products placed otherwise, lies 0.05 eV under this one's, so the barrier from there is that much higher.", "HSE06": 2.64, "HISS": 2.79, "r²SCAN": 2.61, "RPBE": 2.42}, {"member": "a dangling bond on Si, backed by three C, at H183, 0.8 Å into the 4H-SiC from interface 1, the Si face, (0001), of 4H-SiC under SiO₂", "note": "In r²SCAN the end lies under 0.03 eV below the top, and so is hardly a minimum.", "HSE06": 3.03, "HISS": 3.3, "r²SCAN": 3.08, "RPBE": 2.82}, {"member": "a dangling bond on Si, backed by three O, at H189, 4.6 Å into the amorphous SiO₂ from interface 1, the Si face, (0001), of 4H-SiC under SiO₂", "HSE06": 3.69, "HISS": 4.01, "r²SCAN": 3.64, "RPBE": 3.34}], "agreement": {"margin": 0.05, "all methods": {"on_each_member's_sign": {"agree": 6, "disagree": 0}, "on_each_pair's_order": {"agree": 11, "disagree": 1, "too_close_to_tell": 3}}, "HISS against HSE06": {"on_each_member's_sign": {"agree": 6, "disagree": 0}, "on_each_pair's_order": {"agree": 13, "disagree": 0, "too_close_to_tell": 2}, "mean_difference": 0.198, "mean_absolute_difference_as_percent_of_the_mean_size": 6.8, "mean_absolute_difference_in_changes_between_members_as_percent_of_their_mean_size": 23.6}, "r²SCAN against HSE06": {"on_each_member's_sign": {"agree": 6, "disagree": 0}, "on_each_pair's_order": {"agree": 11, "disagree": 0, "too_close_to_tell": 4}, "mean_difference": -0.0167, "mean_absolute_difference_as_percent_of_the_mean_size": 1.3, "mean_absolute_difference_in_changes_between_members_as_percent_of_their_mean_size": 10.4}, "RPBE against HSE06": {"on_each_member's_sign": {"agree": 6, "disagree": 0}, "on_each_pair's_order": {"agree": 12, "disagree": 0, "too_close_to_tell": 3}, "mean_difference": -0.183, "mean_absolute_difference_as_percent_of_the_mean_size": 6.3, "mean_absolute_difference_in_changes_between_members_as_percent_of_their_mean_size": 28.6}}}, {"quantity": "the reverse barrier, in eV", "methods_and_checks": ["Plane-wave PAW DFT, with waves that fade out about a cutoff of 510 eV and end at 561, the one k-point (¼, ¼, ¼) and 0.01 eV of Gaussian smearing. A learned potential proposed each route, and r²SCAN and HSE06 each relaxed its ends and its elastic band, unless a member's note says otherwise. The other hybrids are single points on HSE06's path, and the other functionals on r²SCAN's. Each member has its own lowest route, so the partner atoms can differ, as well as what the series changes. A route has a start and an end. Each is this route's own local minimum, with the reactants or the products side by side, and their lowest form can lie well under it. Against 10 measured activation energies of H₂'s reaction with dangling bonds and of the H's loss, with zero-point terms, HSE06 was 0.35 eV off on average (16% of their size). That missed our marks, but beat predicting no change between like cases. The others' mean misses were: HISS 0.36 eV (17%), r²SCAN 0.39 eV (18%). At the Si and Ge of a channel, its barriers counted from H₂ in the gas were on average 0.33 eV too low (21%), and its energies to free an H atom 0.48 eV too high (18%). Some of the measured barriers count from H₂ dissolved in the oxide, which could move that first error by 0.1 eV (6%) either way. Those are all in Si, SiGe, SiC or SiO₂, and no other material's, passivant's or step's energy was checked."], "members": [{"member": "a dangling bond on C, backed by three Si, at H185, 0.8 Å into the 4H-SiC from interface 2, the C face, (000-1), of 4H-SiC under SiO₂", "HSE06": 0.43, "HISS": 0.42, "r²SCAN": 0.4, "RPBE": 0.42}, {"member": "a dangling bond on C, backed by three Si, at H186, 0.8 Å into the 4H-SiC from interface 2, the C face, (000-1), of 4H-SiC under SiO₂", "note": "In r²SCAN another route's end, with the products placed otherwise, lies 0.27 eV under this one's, so the barrier from there is that much higher.", "HSE06": 0.16, "HISS": 0.14, "r²SCAN": 0.17, "RPBE": 0.27}, {"member": "a dangling bond on C, backed by three Si, at H187, 0.8 Å into the 4H-SiC from interface 2, the C face, (000-1), of 4H-SiC under SiO₂", "HSE06": 0.13, "HISS": 0.22, "r²SCAN": 0.12, "RPBE": 0.06}, {"member": "a dangling bond on O, backed by one Si, at H191, 3.3 Å into the amorphous SiO₂ from interface 1, the Si face, (0001), of 4H-SiC under SiO₂", "note": "In r²SCAN another route's end, with the products placed otherwise, lies 0.05 eV under this one's, so the barrier from there is that much higher.", "HSE06": 0.03, "HISS": 0.06, "r²SCAN": 0.05, "RPBE": 0.04}, {"member": "a dangling bond on Si, backed by three C, at H183, 0.8 Å into the 4H-SiC from interface 1, the Si face, (0001), of 4H-SiC under SiO₂", "note": "In r²SCAN the end lies under 0.03 eV below the top, and so is hardly a minimum.", "HSE06": 0.06, "HISS": 0.11, "r²SCAN": 0.03, "RPBE": 0.01}, {"member": "a dangling bond on Si, backed by three O, at H189, 4.6 Å into the amorphous SiO₂ from interface 1, the Si face, (0001), of 4H-SiC under SiO₂", "HSE06": 1.41, "HISS": 1.49, "r²SCAN": 1.24, "RPBE": 1.36}], "agreement": {"margin": 0.05, "all methods": {"on_each_member's_sign": {"agree": 4, "disagree": 0, "too_close_to_tell": 2}, "on_each_pair's_order": {"agree": 10, "disagree": 1, "too_close_to_tell": 4}}, "HISS against HSE06": {"on_each_member's_sign": {"agree": 5, "disagree": 0, "too_close_to_tell": 1}, "on_each_pair's_order": {"agree": 12, "disagree": 0, "too_close_to_tell": 3}, "mean_difference": 0.0367, "mean_absolute_difference_as_percent_of_the_mean_size": 12.6, "mean_absolute_difference_in_changes_between_members_as_percent_of_their_mean_size": 10.4}, "r²SCAN against HSE06": {"on_each_member's_sign": {"agree": 4, "disagree": 0, "too_close_to_tell": 2}, "on_each_pair's_order": {"agree": 13, "disagree": 0, "too_close_to_tell": 2}, "mean_difference": -0.035, "mean_absolute_difference_as_percent_of_the_mean_size": 12.2, "mean_absolute_difference_in_changes_between_members_as_percent_of_their_mean_size": 13.6}, "RPBE against HSE06": {"on_each_member's_sign": {"agree": 4, "disagree": 0, "too_close_to_tell": 2}, "on_each_pair's_order": {"agree": 11, "disagree": 0, "too_close_to_tell": 4}, "mean_difference": -0.01, "mean_absolute_difference_as_percent_of_the_mean_size": 13.5, "mean_absolute_difference_in_changes_between_members_as_percent_of_their_mean_size": 13.9}}}, {"quantity": "the reaction energy, in eV", "methods_and_checks": ["Plane-wave PAW DFT, with waves that fade out about a cutoff of 510 eV and end at 561, the one k-point (¼, ¼, ¼) and 0.01 eV of Gaussian smearing. A learned potential proposed each route, and r²SCAN and HSE06 each relaxed its ends and its elastic band, unless a member's note says otherwise. The other hybrids are single points on HSE06's path, and the other functionals on r²SCAN's. Each member has its own lowest route, so the partner atoms can differ, as well as what the series changes. A route has a start and an end. Each is this route's own local minimum, with the reactants or the products side by side, and their lowest form can lie well under it. Against 10 measured activation energies of H₂'s reaction with dangling bonds and of the H's loss, with zero-point terms, HSE06 was 0.35 eV off on average (16% of their size). That missed our marks, but beat predicting no change between like cases. The others' mean misses were: HISS 0.36 eV (17%), r²SCAN 0.39 eV (18%). At the Si and Ge of a channel, its barriers counted from H₂ in the gas were on average 0.33 eV too low (21%), and its energies to free an H atom 0.48 eV too high (18%). Some of the measured barriers count from H₂ dissolved in the oxide, which could move that first error by 0.1 eV (6%) either way. Those are all in Si, SiGe, SiC or SiO₂, and no other material's, passivant's or step's energy was checked."], "members": [{"member": "a dangling bond on C, backed by three Si, at H185, 0.8 Å into the 4H-SiC from interface 2, the C face, (000-1), of 4H-SiC under SiO₂", "HSE06": 2.33, "HISS": 2.44, "r²SCAN": 2.33, "RPBE": 2.29}, {"member": "a dangling bond on C, backed by three Si, at H186, 0.8 Å into the 4H-SiC from interface 2, the C face, (000-1), of 4H-SiC under SiO₂", "note": "In r²SCAN another route's end, with the products placed otherwise, lies 0.27 eV under this one's, so the barrier from there is that much higher.", "HSE06": 2.46, "HISS": 2.62, "r²SCAN": 2.46, "RPBE": 2.25}, {"member": "a dangling bond on C, backed by three Si, at H187, 0.8 Å into the 4H-SiC from interface 2, the C face, (000-1), of 4H-SiC under SiO₂", "HSE06": 2.58, "HISS": 2.7, "r²SCAN": 2.54, "RPBE": 2.49}, {"member": "a dangling bond on O, backed by one Si, at H191, 3.3 Å into the amorphous SiO₂ from interface 1, the Si face, (0001), of 4H-SiC under SiO₂", "note": "In r²SCAN another route's end, with the products placed otherwise, lies 0.05 eV under this one's, so the barrier from there is that much higher.", "HSE06": 2.6, "HISS": 2.73, "r²SCAN": 2.56, "RPBE": 2.38}, {"member": "a dangling bond on Si, backed by three C, at H183, 0.8 Å into the 4H-SiC from interface 1, the Si face, (0001), of 4H-SiC under SiO₂", "note": "In r²SCAN the end lies under 0.03 eV below the top, and so is hardly a minimum.", "HSE06": 2.97, "HISS": 3.19, "r²SCAN": 3.05, "RPBE": 2.81}, {"member": "a dangling bond on Si, backed by three O, at H189, 4.6 Å into the amorphous SiO₂ from interface 1, the Si face, (0001), of 4H-SiC under SiO₂", "HSE06": 2.29, "HISS": 2.52, "r²SCAN": 2.4, "RPBE": 1.98}], "agreement": {"margin": 0.05, "all methods": {"on_each_member's_sign": {"agree": 6, "disagree": 0}, "on_each_pair's_order": {"agree": 12, "disagree": 1, "too_close_to_tell": 2}}, "HISS against HSE06": {"on_each_member's_sign": {"agree": 6, "disagree": 0}, "on_each_pair's_order": {"agree": 13, "disagree": 0, "too_close_to_tell": 2}, "mean_difference": 0.162, "mean_absolute_difference_as_percent_of_the_mean_size": 6.4, "mean_absolute_difference_in_changes_between_members_as_percent_of_their_mean_size": 21.5}, "r²SCAN against HSE06": {"on_each_member's_sign": {"agree": 6, "disagree": 0}, "on_each_pair's_order": {"agree": 13, "disagree": 0, "too_close_to_tell": 2}, "mean_difference": 0.0183, "mean_absolute_difference_as_percent_of_the_mean_size": 1.8, "mean_absolute_difference_in_changes_between_members_as_percent_of_their_mean_size": 25.6}, "RPBE against HSE06": {"on_each_member's_sign": {"agree": 6, "disagree": 0}, "on_each_pair's_order": {"agree": 12, "disagree": 0, "too_close_to_tell": 3}, "mean_difference": -0.172, "mean_absolute_difference_as_percent_of_the_mean_size": 6.8, "mean_absolute_difference_in_changes_between_members_as_percent_of_their_mean_size": 41.3}}}, {"quantity": "the top's height over the separated reactants, with the site neutral, any molecule in the gas and any carrier at the band edge of 4H-SiC, in eV", "methods_and_checks": ["Plane-wave PAW DFT, with waves that fade out about a cutoff of 510 eV and end at 561, the one k-point (¼, ¼, ¼) and 0.01 eV of Gaussian smearing. A learned potential proposed each route, and r²SCAN and HSE06 each relaxed its ends and its elastic band, unless a member's note says otherwise. The other hybrids are single points on HSE06's path, and the other functionals on r²SCAN's. Each member has its own lowest route, so the partner atoms can differ, as well as what the series changes. A route has a start and an end. Each is this route's own local minimum, with the reactants or the products side by side, and their lowest form can lie well under it. Against 10 measured activation energies of H₂'s reaction with dangling bonds and of the H's loss, with zero-point terms, HSE06 was 0.35 eV off on average (16% of their size). That missed our marks, but beat predicting no change between like cases. The others' mean misses were: HISS 0.36 eV (17%), r²SCAN 0.39 eV (18%). At the Si and Ge of a channel, its barriers counted from H₂ in the gas were on average 0.33 eV too low (21%), and its energies to free an H atom 0.48 eV too high (18%). Some of the measured barriers count from H₂ dissolved in the oxide, which could move that first error by 0.1 eV (6%) either way. Those are all in Si, SiGe, SiC or SiO₂, and no other material's, passivant's or step's energy was checked."], "members": [{"member": "a dangling bond on C, backed by three Si, at H185, 0.8 Å into the 4H-SiC from interface 2, the C face, (000-1), of 4H-SiC under SiO₂", "HSE06": 2.76, "HISS": 2.86, "r²SCAN": 2.73, "RPBE": 2.71}, {"member": "a dangling bond on C, backed by three Si, at H186, 0.8 Å into the 4H-SiC from interface 2, the C face, (000-1), of 4H-SiC under SiO₂", "note": "In r²SCAN another route's end, with the products placed otherwise, lies 0.27 eV under this one's, so the barrier from there is that much higher.", "HSE06": 2.62, "HISS": 2.77, "r²SCAN": 2.63, "RPBE": 2.51}, {"member": "a dangling bond on C, backed by three Si, at H187, 0.8 Å into the 4H-SiC from interface 2, the C face, (000-1), of 4H-SiC under SiO₂", "HSE06": 2.71, "HISS": 2.92, "r²SCAN": 2.66, "RPBE": 2.55}, {"member": "a dangling bond on O, backed by one Si, at H191, 3.3 Å into the amorphous SiO₂ from interface 1, the Si face, (0001), of 4H-SiC under SiO₂", "note": "In r²SCAN another route's end, with the products placed otherwise, lies 0.05 eV under this one's, so the barrier from there is that much higher.", "HSE06": 2.64, "HISS": 2.79, "r²SCAN": 2.61, "RPBE": 2.42}, {"member": "a dangling bond on Si, backed by three C, at H183, 0.8 Å into the 4H-SiC from interface 1, the Si face, (0001), of 4H-SiC under SiO₂", "note": "In r²SCAN the end lies under 0.03 eV below the top, and so is hardly a minimum.", "HSE06": 3.03, "HISS": 3.3, "r²SCAN": 3.08, "RPBE": 2.82}, {"member": "a dangling bond on Si, backed by three O, at H189, 4.6 Å into the amorphous SiO₂ from interface 1, the Si face, (0001), of 4H-SiC under SiO₂", "HSE06": 3.69, "HISS": 4.01, "r²SCAN": 3.64, "RPBE": 3.33}], "agreement": {"margin": 0.05, "all methods": {"on_each_member's_sign": {"agree": 6, "disagree": 0}, "on_each_pair's_order": {"agree": 11, "disagree": 1, "too_close_to_tell": 3}}, "HISS against HSE06": {"on_each_member's_sign": {"agree": 6, "disagree": 0}, "on_each_pair's_order": {"agree": 13, "disagree": 0, "too_close_to_tell": 2}, "mean_difference": 0.2, "mean_absolute_difference_as_percent_of_the_mean_size": 6.9, "mean_absolute_difference_in_changes_between_members_as_percent_of_their_mean_size": 23.1}, "r²SCAN against HSE06": {"on_each_member's_sign": {"agree": 6, "disagree": 0}, "on_each_pair's_order": {"agree": 11, "disagree": 0, "too_close_to_tell": 4}, "mean_difference": -0.0167, "mean_absolute_difference_as_percent_of_the_mean_size": 1.3, "mean_absolute_difference_in_changes_between_members_as_percent_of_their_mean_size": 10.4}, "RPBE against HSE06": {"on_each_member's_sign": {"agree": 6, "disagree": 0}, "on_each_pair's_order": {"agree": 12, "disagree": 0, "too_close_to_tell": 3}, "mean_difference": -0.185, "mean_absolute_difference_as_percent_of_the_mean_size": 6.4, "mean_absolute_difference_in_changes_between_members_as_percent_of_their_mean_size": 29.4}}}]}